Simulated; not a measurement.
{"formula": "CsRb5H6", "space_group": "C2/m", "property": "spin–orbit splittings at the band edges", "method": {"name": "r²SCAN with spin–orbit coupling", "program": "dft", "known_error": "In our tests on 11 semiconductors with no atom heavier than tellurium, r²SCAN's split-off energies were typically 5% under the measured ones (in Carrier and Wei, arXiv:cond-mat/0403409), while its gaps are usually too narrow, and its spin splittings have had only one test against measurement (Sakano et al., arXiv:1205.3005)."}, "notes": ["The bands, and so the gap, were made self-consistent with spin–orbit coupling, with no atom moved.", "The crystal has an inversion, which with time reversal keeps every level twofold, so no band's spins are split.", "Coordinates of k are in the reciprocal axes of the conventional cell.", "The remaining notes are on the crystal's structure and ground state.", "The gap in r²SCAN+rVV10 is typically 20 to 30% too narrow, by our tests."], "values": {"r²SCAN_gap_without_the_coupling_eV": 3.12, "r²SCAN_gap_with_the_coupling_eV": 3.12, "valence_top_at": "zone-boundary point k = (0, 1, 0)", "conduction_bottom_at": "Γ", "valence_spin_splitting_meV": 0, "valence_spin_splitting_coefficient_α_eV_Å": 0, "conduction_spin_splitting_meV": 0, "conduction_spin_splitting_coefficient_α_eV_Å": 0}, "structure": {"cell": {"a": 7.363, "b": 12.75, "c": 7.355, "beta": 109.49}, "sites": [["Cs", "2a", 0, 0, 0], ["Rb", "2d", 0, 0.5, 0.5], ["Rb", "4g", 0, 0.3334, 0], ["Rb", "4h", 0, 0.1666, 0.5], ["H", "4i", 0.2588, 0, 0.7433], ["H", "8j", 0.2428, 0.3276, 0.7458]], "relaxed_in": "r²SCAN+rVV10", "starting_structure": "a calculated one from the Alexandria database"}, "ground_state": {"method": "r²SCAN+rVV10", "program": "dft", "energy_above_hull_meV_per_atom": 5, "magnetic_order": "none"}, "notes_on_the_results": {"notes": ["Without the coupling, neither edge is a threefold level that lies clear of the other bands, so no split-off energy is given."]}, "run_times": {"this_property": ["r²SCAN single point, 2 runs (12 atoms): 10 s (3×3×3 k-mesh) and 23 s (5×5×5 k-mesh) on 4 vCPUs (Intel Xeon).", "r²SCAN single point with band energies (12 atoms, 3×3×3 k-mesh, bands at 83 k-points): 5 s on 16 vCPUs (Intel Xeon).", "r²SCAN single point with band energies (12 atoms, 3×3×3 k-mesh, bands at 32 k-points): 10 s on 4 vCPUs (Intel Xeon).", "r²SCAN+SOC single point with band energies (12 atoms, 3×3×3 k-mesh, with a search for the band edges over many further k-points): 6 s on 16 vCPUs (Intel Xeon).", "Together these used 5.8 vCPU-minutes."]}}